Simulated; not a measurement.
{"formula": "Ti5Mn4Ag", "space_group": "P4/mmm", "property": "relaxed structure and formation energy", "method": {"name": "r²SCAN", "program": "dft", "known_error": "On magnetic metals in our tests, it missed measured formation enthalpies by 0.08 eV per atom and volumes by 2% on average. Its competing phases and elements may have used any of our builds. Put on one zero, their energies agreed within 0.13 meV per atom in nine of ten, but about one magnetic run in fifty ended in another state."}, "notes": ["A learned potential took the relaxation's first steps, and DFT finished it. No distortion of lower symmetry was looked for, except any that an order of spins or orbitals brings, so the crystal may be unstable against one.", "The hull is built from a list of measured and predicted phases of these elements, in the same method. Most of those were relaxed by a learned potential and then loosely by DFT, which in a few left the potential's cell as it was.", "In our tests the cohesive energies of 22 transition metals missed by 0.4 eV per atom on average, and a compound carries its elements' errors in proportion.", "The states at the Fermi level are averaged over about 0.1 eV.", "A label such as Ti1 counts that element's sites, in the structure's order.", "The formation energy is relative to ω-Ti (lower in r²SCAN than its usual form), antiferromagnetic δ-Mn (lower in r²SCAN than its usual form) and fcc Ag.", "Our list of phases has no other structure of this formula, so none was compared.", "r²SCAN can give a metal moments that are too large, or that the real one lacks, and can choose the wrong order."], "caution": "Some of these results are doubtful; see the notes after them.", "values": {"formation_energy_eV_per_atom": -0.098, "energy_above_hull_meV_per_atom": 12, "cohesive_energy_eV_per_atom": 4.02, "band_gap_eV": 0.0, "states_at_fermi_level_per_eV_per_atom": 0.74, "unenhanced_sommerfeld_coefficient_mJ_per_K2_per_mol_of_atoms": 1.74, "density_g_per_cm3": 6.57, "volume_Å3_per_atom": 14.33, "magnetic_order": "ferrimagnetic", "kind_of_order_is_decided_in_this_method": false, "net_moment_μB_per_formula_unit": 2.11, "dimensions_of_bonding": 3, "is_polar": false, "nearest_neighbours_Å": {"Ti–Mn": 2.52, "Ti–Ag": 2.91}, "neighbours": {"Ti1": "8 Mn at 2.61 Å and 6 Ti (4 at 3.00 and 2 at 3.12 Å)", "Ti2": "8 Mn (4 at 2.59 and 4 at 2.65 Å) and 6 Ti (1 at 2.86, 4 at 3.00 and 1 at 3.12 Å)", "Ti3": "4 Mn at 2.52 Å, 5 Ti (1 at 2.86 and 4 at 3.00 Å) and 4 Ag at 2.91 Å", "Mn1": "8 Ti (4 at 2.61 and 4 at 2.65 Å) and 6 Mn (4 at 3.00, 1 at 3.05 and 1 at 3.09 Å)", "Mn2": "8 Ti (4 at 2.52 and 4 at 2.59 Å) and 5 Mn (4 at 3.00 and 1 at 3.09 Å)", "Ag": "8 Ti at 2.91 Å and 4 Ag at 3.00 Å"}, "shortest_distances_of_other_pairs_Å": {"Mn–Ag": 3.36}, "lowest_mixture_of_other_formulas": [{"formula": "TiMn", "space_group": "Pm-3m", "share_of_atoms": 0.8, "formation_energy_eV_per_atom": -0.124, "structure_is_by_analogy": true}, {"formula": "TiAg", "space_group": "P4/nmm", "share_of_atoms": 0.2, "formation_energy_eV_per_atom": -0.054, "structure_is_from": "the Materials Project"}], "energy_above_that_mixture_meV_per_atom": 12}, "structure": {"cell": {"a": 2.997, "c": 15.95}, "sites": [["Ti", "1a", 0, 0, 0], ["Ti", "2g", 0, 0, 0.1957], ["Ti", "2g", 0, 0, 0.3747], ["Mn", "2h", 0.5, 0.5, 0.0955], ["Mn", "2h", 0.5, 0.5, 0.289], ["Ag", "1d", 0.5, 0.5, 0.5]], "relaxed_in": "r²SCAN", "before_relaxation": {"source": "a calculated one from the Alexandria database", "space_group": "P4/mmm", "cell": {"a": 2.991, "c": 15.833}, "sites": [["Ti", "1a", 0, 0, 0], ["Ti", "2g", 0, 0, 0.1886], ["Ti", "2g", 0, 0, 0.371], ["Mn", "2h", 0.5, 0.5, 0.0942], ["Mn", "2h", 0.5, 0.5, 0.286], ["Ag", "1d", 0.5, 0.5, 0.5]]}}, "notes_on_the_results": {"notes": ["The relaxed crystal is itself among the listed phases, one from Alexandria.", "The magnetic order is undecided, since the lowest states are too close to rank with confidence."]}, "run_times": {"relaxation_and_ground_state": ["The learned potential PET-OMat, first guess at the structure, which DFT may not use (10 atoms): 7 s on 4 vCPUs (AMD EPYC).", "r²SCAN single point, 12 runs (10 atoms, spin-polarised): from 32 s (64 k-points) to 6.5 min (324 k-points, light settings) on 4 vCPUs (AMD EPYC), summing to 27 min.", "r²SCAN single point, 16 runs (20 atoms, spin-polarised, light settings): from 33 s (162 k-points) to 79 s (200 k-points) on 16 vCPUs (AMD EPYC), summing to 13 min.", "r²SCAN relaxation, 3 runs (10 atoms): from 10 s (324 k-points, 7 steps) to 32 s (288 k-points, spin-polarised, 11 steps) on 16 vCPUs (AMD EPYC), summing to 72 s.", "r²SCAN single point, 10 runs (10 atoms): from 16 s (324 k-points, light settings) to 46 s (400 k-points, spin-polarised, light settings) on 4 vCPUs (AMD EPYC), summing to 5.5 min.", "r²SCAN single point, 5 runs (20 atoms, spin-polarised, light settings): from 19 s (162 k-points) to 61 s (200 k-points) on 16 vCPUs (AMD EPYC), summing to 4.0 min.", "r²SCAN relaxation, 2 runs (20 atoms, spin-polarised): 77 s (288 k-points, 6 steps) and 96 s (144 k-points, 8 steps) on 16 vCPUs (AMD EPYC).", "r²SCAN single point, 2 runs (10 atoms): 21 s (676 k-points) and 41 s (576 k-points, spin-polarised) on 4 vCPUs (AMD EPYC).", "r²SCAN single point, 2 runs (20 atoms, spin-polarised): 38 s (288 k-points) and 53 s (320 k-points) on 16 vCPUs (AMD EPYC).", "r²SCAN single point with band energies (10 atoms, 576 k-points, bands at 169 k-points, spin-polarised): 25 s on 16 vCPUs (AMD EPYC).", "Together these used 8.5 vCPU-hours."]}}